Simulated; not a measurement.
{"formula": "MoO3", "space_group": "P2_1/c", "property": "spin–orbit splittings at the band edges", "method": {"name": "r²SCAN with spin–orbit coupling", "program": "dft", "known_error": "In our tests on 11 semiconductors with no atom heavier than tellurium, r²SCAN's split-off energies were typically 5% under the measured ones (in Carrier and Wei, arXiv:cond-mat/0403409), while its gaps are usually too narrow, and its spin splittings have had only one test against measurement (Sakano et al., arXiv:1205.3005)."}, "notes": ["The bands, and so the gap, were made self-consistent with spin–orbit coupling, with no atom moved.", "The crystal has an inversion, which with time reversal keeps every level twofold, so no band's spins are split.", "The remaining notes are on the crystal's structure and ground state.", "The gap in r²SCAN is typically 20 to 30% too narrow, by our tests."], "values": {"r²SCAN_gap_without_the_coupling_eV": 1.96, "r²SCAN_gap_with_the_coupling_eV": 1.95, "valence_top_at": "Γ", "conduction_bottom_at": "Γ", "valence_spin_splitting_meV": 0, "valence_spin_splitting_coefficient_α_eV_Å": 0, "conduction_spin_splitting_meV": 0, "conduction_spin_splitting_coefficient_α_eV_Å": 0}, "measured": ["Measured on MoO3 (α, orthorhombic): band gap 3.0 eV (bulk, approximate value).", "Measured on MoO3 (Pnma): band gap 2.9 eV.", "Measured on MoO3 (Pnma): optical gap 3.05 eV (approximate)."], "structure": {"cell": {"a": 7.19, "b": 7.621, "c": 10.529, "beta": 131.95}, "sites": [["Mo", "4e", 0.0381, 0.0437, 0.2871], ["Mo", "4e", 0.4582, 0.5352, 0.7084], ["O", "4e", 0.0226, 0.239, 0.7297], ["O", "4e", 0.2074, 0.0135, 0.9976], ["O", "4e", 0.2139, 0.0536, 0.5039], ["O", "4e", 0.2838, 0.5354, 0.2831], ["O", "4e", 0.2859, 0.5361, 0.7879], ["O", "4e", 0.4901, 0.7389, 0.2074]], "relaxed_in": "r²SCAN", "starting_structure": "a calculated one from the Materials Project"}, "ground_state": {"method": "r²SCAN", "program": "dft", "energy_above_hull_meV_per_atom": 0, "magnetic_order": "none"}, "notes_on_the_results": {"notes": ["Without the coupling, neither edge is a threefold level that lies clear of the other bands, so no split-off energy is given."]}, "run_times": {"this_property": ["r²SCAN+SOC single point with band energies (32 atoms, 24 k-points, with a search for the band edges): 16 min on 16 vCPUs (AMD EPYC)."]}}